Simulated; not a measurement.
{"formula": "MnV(P2O7)2", "space_group": "P1", "property": "refractive index and optical absorption", "method": {"name": "r²SCAN+U by independent particles, moved to HSE06's gap, without excitons, local fields, phonons or spin–orbit coupling", "program": "dft", "known_error": "We have no test on magnets, and in our tests on 54 other crystals with direct gaps over 1.2 eV, it missed the refractive index measured below the gap by 3% on average."}, "notes": ["The onsets share the error of HSE06's gap. In our tests on 44 magnetic insulators of 3d metals, HSE06 missed the measured gap, mostly an edge of absorption, by 0.7 eV on average, and was usually too wide.", "Coordinates of k are in the reciprocal axes of the conventional cell.", "The remaining notes are on the crystal's structure and ground state.", "In our tests on oxides, the gap in r²SCAN with a U missed measured ones by 0.5 eV on average, and was about as often too wide as too narrow.", "r²SCAN+U can choose the wrong magnetic order, or give one to a crystal that really has none."], "caution": "Some of these results are doubtful; see the notes after them.", "structure": {"cell": {"a": 4.759, "b": 6.994, "c": 7.987, "alpha": 87.37, "beta": 88.47, "gamma": 73.11}, "sites": [["Mn", "1a", -0.0026, 0.0016, 0.0017], ["V", "1a", 0.4259, 0.544, 0.5021], ["P", "1a", 0.4498, 0.1571, 0.7668], ["P", "1a", 0.6073, 0.765, 0.1802], ["P", "1a", 0.8171, 0.7675, 0.6909], ["P", "1a", 0.9941, 0.3765, 0.2733], ["O", "1a", 0.0558, 0.7126, 0.5534], ["O", "1a", 0.0872, 0.1865, 0.1863], ["O", "1a", 0.1675, 0.1089, 0.811], ["O", "1a", 0.2546, 0.4458, 0.3284], ["O", "1a", 0.3701, 0.8104, 0.0524], ["O", "1a", 0.3796, 0.3482, 0.6524], ["O", "1a", 0.4836, 0.7443, 0.3599], ["O", "1a", 0.603, 0.6417, 0.672], ["O", "1a", 0.6279, 0.1717, 0.9162], ["O", "1a", 0.6363, 0.9933, 0.6412], ["O", "1a", 0.7892, 0.38, 0.4287], ["O", "1a", 0.7975, 0.9033, 0.1836], ["O", "1a", 0.8081, 0.5437, 0.1454], ["O", "1a", 0.9334, 0.7574, 0.8618]], "relaxed_in": "r²SCAN+U (U = 1.7 eV on Mn and 1 eV on V)", "starting_structure": "a calculated one from the Materials Project"}, "values": {"refractive_index_at_long_wavelengths": 1.98, "electronic_permittivity": 3.94, "refractive_index_at_589_nm": 2.46, "refractive_index_at_589_nm_by_polarisation": {"at 49° from b": 1.97, "at 40° from c": 2.5, "at 39° from a": 2.86}, "birefringence_at_long_wavelengths": 0.146, "birefringence_at_589_nm": 0.89, "abbe_number": null, "onset_of_direct_absorption_at_1_per_μm_eV": 1.87, "onset_above_band_gap_eV": 0.03, "onset_of_direct_absorption_at_10_per_μm_eV": 2.07, "direct_absorption_at_589_nm_per_μm": 14, "efficiency_of_an_ideal_solar_cell_0.5_μm_thick_by_direct_absorption_percent": 17.1}, "ground_state": {"method": "r²SCAN+U", "program": "dft", "energy_above_hull_meV_per_atom": 28, "magnetic_order": "ferromagnetic", "kind_of_order_is_decided_in_this_method": false}, "notes_on_the_results": {"notes": ["Every transition is moved up by 1.04 eV, which makes the least direct gap 1.86 eV, as in HSE06. The band gap in HSE06 is 1.84 eV, and without phonons nothing is absorbed between the two.", "The transition across r²SCAN+U's least direct gap, at the zone-boundary point k = (0, 0, 0.5), is forbidden or nearly so: its Kane energy 2|p|²/m is under 0.01 eV. No transition at that point up to 3.0 eV higher has a mean Kane energy of 1 eV.", "Some polarisation reaches 1 per μm at 1.86 eV, and at 1.99 eV all of them do, a spread of 0.13 eV. The first polarisation lies at 8° from c and the last at 52° from a, 73° apart. In between, the strongest absorption falls back to 1.6 per μm, at 1.94 eV.", "Up to 9 eV, the mean ε₂, smoothed, has peaks of 2.1 at 2.1 eV, 4.0 at 3.3 eV, 1.6 at 5.5 eV and 1.9 at 7.2 eV.", "Light of 589 nm lies above the direct gap, so the index there is the real part of a complex one, which we haven't tested and which can change fast with the wavelength. The mean index doesn't rise from 656 nm to 486, where it is 2.31 and 2.14, so it has no Abbe number.", "Sunlight (AM1.5G) offers 18.6 mA/cm² above the band gap of 1.84 eV, of which a film 500 nm thick on a mirror, with no reflection at its front, absorbs 12.2. With only the radiative loss of a perfect absorber with that gap, a film's efficiency would be 17.1%. That is as uncertain as the absorption near the edge.", "The shift exceeds the gap that it corrects, so the strength of the absorption near the edge is uncertain. Where that absorption is strong, the index is uncertain too, even at long wavelengths. In a magnet one shift for all transitions is crude, and those within an ion's own shell, which colour many such crystals, are missing.", "The remaining notes are on the crystal's structure and ground state.", "The magnetic order is undecided, since the lowest states are too close to rank with confidence.", "The gap depends on the order: in r²SCAN+U and on the same k-points, another state, with opposed spins and no net moment, has a gap that is 0.06 eV wider."]}, "run_times": {"this_property": ["HSE06 single point with band energies (20 atoms, 30 k-points, bands at 10 k-points, spin-polarised): 90 s on 16 vCPUs (AMD EPYC).", "r²SCAN+U single point with independent-particle optics, 2 runs (20 atoms, 192 k-points, spin-polarised): 2.2 min (1 k-point for the optics, 36 empty bands) and 22 min (67 empty bands) on 16 vCPUs (AMD EPYC).", "Together these used 7.0 vCPU-hours."]}}